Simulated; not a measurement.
{"formula": "Pt5Cu3", "space_group": "R-3m", "property": "Bader charges", "method": {"name": "r²SCAN, with Bader's analysis of the density", "program": "our DFT code", "known_error": "In our tests on over 100 crystals, our DFT code's and VASP's mean charges of an element differed by 0.01 e in the median, and by about 0.3 e at most, in perchlorates, where our DFT code's match a calculation with all the electrons."}, "notes": ["Sites are numbered by element in the order of the structure's list, and are given only where an element's atoms differ by 0.05 e or more.", "A Bader charge is not an oxidation state: in a salt it's usually smaller, and in an alloy it also counts how the atoms share the space.", "Our own script averages the atoms' charges, and gives any maximum of the density on a bond between two like atoms of a non-metal or metalloid to those atoms.", "Electrons between the atoms, as in an electride, count as an atom's unless the density has a maximum there.", "The values leave out spin–orbit coupling."], "structure": {"cell": {"a": 5.436, "c": 13.194}, "sites": [["Pt", "3a", 0, 0, 0], ["Pt", "3b", 0, 0, 0.5], ["Pt", "9d", 0.5, 0, 0.5], ["Cu", "9e", 0.5, 0, 0]], "relaxed_in": "r²SCAN", "starting_structure": "a calculated one from the Alexandria database"}, "values": {"mean_charges_e": {"Pt": -0.24, "Cu": 0.4}, "charges_of_unlike_sites_e": {"Pt1": -0.3, "Pt2": -0.31, "Pt3": -0.19}, "mean_basin_volumes_Å3": {"Pt": 16.1, "Cu": 10.7}}, "ground_state": {"method": "r²SCAN", "program": "our DFT code", "energy_above_hull_meV_per_atom": 2, "magnetic_order": "none"}, "run_times": {"this_property": ["Our DFT code, r²SCAN single point with Bader charges (8 atoms, 9×9×9 k-mesh): 19 s on 4 vCPUs (AMD EPYC)."]}}